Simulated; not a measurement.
{"film": "amorphous Ga–Zn oxide (Ga:Zn = 5:1)", "defect": "one added H", "method": "Plane-wave PAW DFT in VASP 6.6.1, with the potentials In_d, Ga_d_GW, Zn, O and H, at 450 eV, in a periodic amorphous cell of about 72 metal atoms, made self-consistent at the one k-point (¼, ¼, ¼). Each run begins with a rough one in PBEsol, which in a charged cell gives a BRMIX warning, as it starts from neutral atoms. Every run is a single point at a structure that r²SCAN relaxed in our DFT code, in a cell that a learned potential had quenched. A defect's structure is a minimum from a search about one site. It needn't be the lowest there, nor its charge the stable one. The cell has one defect for about 100 O, and a uniform background cancels any charge. Its O are matched to the perfect film's by the least movement, which also names any vacant site, and a distance from the defect is from the nearest of that site and its H. The O K edge is the absorption of X-rays by one O's 1s electron, in the dipole approximation, as the mean of three polarisations. The cell is made self-consistent, without spin, with a whole 1s electron or half of one taken from that O and from the cell, in the meta-GGA r²SCAN or LAK. With that density held, the empty levels are found at four special k-points. A line's energy is its level, plus the cost in total energy of the whole hole in the same functional, plus one constant for each method, which puts crystalline ZnO's highest peak at 537.6 eV, the median of seven published spectra, which span 1.1 eV. Lines are Gaussians, 1 eV wide at half height, and there are no vibrations or excitations of a second electron. Everything is for 528 to 548 eV. The edge is where the cross-section first reaches 0.25 Mb, the mean energy is weighted by it, and a peak is a maximum that stands out by 3% of the highest. An initial-state shift is the depth of r²SCAN's 1s level with no hole, less the mean in the perfect cell. For that, the levels of the half of the atoms that lie furthest from the defect are aligned with the perfect cell's. The O is the hydroxyl's, or at a vacancy the one within 4 Å whose level the vacancy changes most, up or down. It's compared with the O at the same site of the perfect film. A film's spectrum would be the mean over all its O. The initial-state shifts aren't corrected for the charged defect's periodic images or background. In, Ga and Zn count as bonded to O within 2.65, 2.35 and 2.5 Å, and to H within 2.45, 2.2 and 2.25, and H to O within 1.3.", "film's_making": "The film is modelled by 8 cubic, periodic and stoichiometric cells of 174 atoms, with no surface and no hydrogen of their own. A learned potential cooled each from a melt, at 10 K/ps from 1,900 to 700 K, at no pressure. r²SCAN relaxed the cells to zero pressure, though a cube keeps a shear stress of about 1 GPa, and aged them: it put a vacancy (neutral, and +2) or a proton at each O, or a hydride beside each metal atom, relaxed, undid that and relaxed again, and kept any form that was over 0.04 eV lower with no O–O or metal–metal bond. A wider search can still find lower ones. A sputtered or ALD film isn't made so, and its structure may differ.", "known_errors": "At three sites in r²SCAN with a whole hole, a 3×3×3 mesh in place of the four k-points changed the cross-section by 1% on average, and moved the edge and peaks by at most 0.1 eV, though a faint peak can come or go. No larger cell was tried, and no second code has repeated a spectrum.", "lab_check": "Six measured peaks of crystalline β-Ga₂O₃, In₂O₃ and Mg(OH)₂ were compared with our nearest ones. On the scale that we had fixed beforehand, from the highest peaks of ZnO and MgO, r²SCAN's with a whole hole were 1.0 eV off on average, or 30% of the peaks' spacing, which misses our bar of 15%. That matched different peaks of MgO, so after seeing the spectra we set the scale here on ZnO alone. On it the miss is 0.5 eV (15%) with a whole hole in either functional, which is no fresh test. Half a hole does as well on the oxides, but gives no separate first peak in the hydroxide. The heights weren't checked, and we found no measured spectrum of a film like these or of a defect.", "series": "O K edges: added H atoms in amorphous Ga–Zn oxide (Ga:Zn = 5:1)", "cell": {"name": "cell 4, site 169", "atoms_with_no_defect": "Ga60 Zn12 O102", "side_Å": 12.78, "film's_density_g/cm³": 5.2}, "charge": "+1", "hydrogen_is": "a hydroxyl", "atoms_within_4_Å_of_the_defect_or_described_below,_by_their_numbers_in_this_cell,_xyz_in_Å": "H 174: 0.00 0.00 0.00; O 127: 0.83 -0.50 -0.08; O 168: -1.48 1.29 1.00; Ga 14: 2.23 0.67 0.30; O 96: 0.48 1.84 -1.91; Ga 46: 1.15 -2.32 1.11; O 116: 1.53 2.37 0.63; Ga 47: -0.15 2.56 1.38; Zn 67: 0.30 -0.08 -2.91; Ga 53: -2.03 -2.21 0.78; O 169: -0.41 -3.09 0.41; Ga 16: -1.63 0.46 2.69; O 115: 0.72 -1.58 2.71; O 114: -1.66 0.25 -2.76; O 129: -3.00 -1.32 -0.45; O 150: -0.02 1.17 3.16; O 124: 2.90 -0.13 1.82; Ga 1: -3.18 0.35 -1.22; O 78: -1.93 -1.40 2.46; Ga 10: -1.20 2.17 -2.55; O 103: 1.09 -1.81 -2.88; O 120: 2.43 -2.64 -0.11; O 136: -2.61 2.17 -1.35; O 153: 3.31 1.20 -1.22; Zn 65: 1.63 0.03 3.48; Ga 11: 2.49 -2.36 -1.85; Ga 48: -2.81 2.68 0.55; Ga 4: 1.74 3.20 -1.61", "about_this_form": ["A wider search in r²SCAN has since found a lower form at this site and charge.", "The perfect film here is a lower form of the cell, to which the search for this defect led."], "O": "atom 127", "is": "a hydroxyl's O", "neighbours_(and_how_many_O_each_metal_has)": "Ga at 1.87 Å (4 O), Ga at 2.19 Å (5 O); H at 0.972 Å", "from_the_defect_Å": 0.97, "in_the_perfect_film": "Ga at 1.82 Å (4 O), Ga at 1.87 Å (4 O), Zn at 2.26 Å (5 O)", "moved_from_there_Å": 0.38, "initial-state_shift_in_r²SCAN_eV": 0.79, "of_which_the_change_from_the_perfect_film_eV": 0.83, "absorption_in_the_perfect_film": {"cross-section_in_Mb_at_every_0.5_eV_from_528_eV": {"r²SCAN, whole hole": "0.00 0.00 0.00 0.00 0.00 0.00 0.01 0.06 0.16 0.33 0.58 0.86 1.12 1.27 1.21 1.01 0.81 0.75 0.78 0.81 0.75 0.69 0.67 0.63 0.58 0.46 0.38 0.35 0.31 0.30 0.32 0.33 0.31 0.28 0.30 0.36 0.40 0.40 0.36 0.36 0.39", "r²SCAN, half a hole": "0.00 0.00 0.00 0.00 0.00 0.00 0.02 0.06 0.16 0.28 0.43 0.62 0.88 1.15 1.29 1.19 0.99 0.90 1.00 1.05 0.98 0.91 0.89 0.92 0.82 0.65 0.53 0.46 0.42 0.41 0.41 0.39 0.34 0.34 0.38 0.43 0.46 0.42 0.40 0.43 0.45", "LAK, whole hole": "0.00 0.00 0.00 0.00 0.00 0.00 0.02 0.07 0.16 0.34 0.61 0.88 1.11 1.24 1.17 0.96 0.80 0.76 0.78 0.75 0.69 0.66 0.64 0.60 0.55 0.44 0.36 0.34 0.31 0.30 0.32 0.32 0.29 0.27 0.31 0.37 0.40 0.38 0.35 0.34 0.38"}, "peaks_in_eV_(and_Mb)": {"r²SCAN, whole hole": "534.6 (1.27), 537.4 (0.82), 546.3 (0.40)", "r²SCAN, half a hole": "535.0 (1.29), 537.4 (1.06), 545.9 (0.46)", "LAK, whole hole": "534.5 (1.24), 546.1 (0.40)"}, "edge_eV": {"r²SCAN, whole hole": 532.3, "r²SCAN, half a hole": 532.37, "LAK, whole hole": 532.28}, "mean_energy_eV": {"r²SCAN, whole hole": 538.4, "r²SCAN, half a hole": 538.8, "LAK, whole hole": 538.36}}, "absorption_with_the_defect": {"cross-section_in_Mb_at_every_0.5_eV_from_528_eV": {"r²SCAN, whole hole": "0.00 0.00 0.00 0.00 0.00 0.00 0.00 0.00 0.00 0.02 0.10 0.22 0.39 0.72 1.02 1.23 1.43 1.47 1.14 0.83 0.74 0.78 0.92 0.91 0.84 0.85 0.77 0.58 0.46 0.37 0.31 0.29 0.28 0.29 0.29 0.29 0.29 0.31 0.37 0.43 0.43", "r²SCAN, half a hole": "0.00 0.00 0.00 0.00 0.00 0.00 0.00 0.00 0.00 0.02 0.07 0.15 0.26 0.39 0.56 0.73 0.95 1.19 1.21 0.98 0.85 0.96 1.13 1.13 1.15 1.24 1.20 0.98 0.76 0.60 0.49 0.41 0.37 0.36 0.34 0.33 0.32 0.36 0.43 0.46 0.43", "LAK, whole hole": "0.00 0.00 0.00 0.00 0.00 0.00 0.00 0.00 0.00 0.02 0.12 0.23 0.41 0.78 1.08 1.22 1.37 1.41 1.12 0.82 0.74 0.74 0.85 0.88 0.80 0.79 0.74 0.58 0.46 0.39 0.32 0.29 0.28 0.28 0.28 0.28 0.28 0.31 0.38 0.43 0.43"}, "peaks_in_eV_(and_Mb)": {"r²SCAN, whole hole": "536.3 (1.50), 539.2 (0.95)", "r²SCAN, half a hole": "536.8 (1.25), 540.6 (1.25)", "LAK, whole hole": "536.3 (1.43), 539.3 (0.88)"}, "edge_eV": {"r²SCAN, whole hole": 533.64, "r²SCAN, half a hole": 533.96, "LAK, whole hole": 533.59}, "mean_energy_eV": {"r²SCAN, whole hole": 539.12, "r²SCAN, half a hole": 539.92, "LAK, whole hole": 539.09}}, "change_from_the_perfect_film_eV": {"edge": {"r²SCAN, whole hole": 1.33, "r²SCAN, half a hole": 1.58, "LAK, whole hole": 1.31}, "mean energy": {"r²SCAN, whole hole": 0.72, "r²SCAN, half a hole": 1.11, "LAK, whole hole": 0.73}}, "run_times": ["r²SCAN ground state, with core levels and field gradients, in VASP, 2 runs (174 to 175 atoms): 520 to 599 s each on 16 vCPUs (AMD EPYC, Intel Xeon).", "r²SCAN single point with a core hole, and its absorption at that density, in VASP, 2 runs (174 to 175 atoms): 1,687 to 1,932 s each on 16 vCPUs (AMD EPYC, Intel Xeon).", "r²SCAN single point with half a core hole, and its absorption at that density, in VASP, 2 runs (174 to 175 atoms): 2,003 to 2,022 s each on 16 vCPUs (AMD EPYC, Intel Xeon).", "LAK single point with a core hole, and its absorption at that density, in VASP, 2 runs (174 to 175 atoms): 2,237 to 2,611 s each on 16 vCPUs (AMD EPYC, Intel Xeon).", "LAK ground state, with core levels and field gradients, in VASP, 2 runs (174 to 175 atoms): 628 to 914 s each on 16 vCPUs (AMD EPYC)."]}